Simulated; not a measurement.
{"formula": "CoRh12Ir3", "space_group": "P4/mmm", "property": "magnetic ground state among collinear orders", "method": {"name": "r²SCAN", "program": "dft", "known_error": "On metals of V to Ni other than oxides and halides in our tests, it told rightly whether a magnet has a net moment or is an antiferromagnet in 82 of 96, made strong magnets' net moments 14% too large on average, and gave moments to 13 of 22 that have no magnetic order. Its competing phases and elements may have used any of our builds. Put on one zero, their energies agreed within 0.13 meV per atom in nine of ten, but about one magnetic run in fifty ended in another state."}, "notes": ["The moments are spins alone, and a site's is that within a sphere whose radius is about 0.4 of its atom's shortest bond.", "A label such as Rh4 counts that element's sites, in the structure's order.", "The values with spin–orbit coupling rest on a further run, with no atom moved and the spins started along c. All the others leave it out.", "r²SCAN puts the magnetic metals Cr, Fe and Co too low in energy beside many of their compounds, so one that has been made can seem unstable, most of all where that element is among its competing phases.", "Plain r²SCAN's moments in the antiferromagnetic metals that we tested were about right where the measured ones are large, but 1 to 2 μB too high where those are about 2 μB or less. Plain r²SCAN also gives moments, small or large, to many metals that have no magnetic order."], "caution": "Some of these results are doubtful; see the notes after them.", "values": {"magnetic_order": "antiferromagnetic", "kind_of_order_is_decided_in_this_method": true, "net_moment_μB_per_formula_unit": 0.0, "site_moments_μB": {"Co": [2.19, -2.19], "Rh4": [0.15, -0.15, 0.0], "Ir1": [0.09, -0.09]}, "with_spin_orbit": {"sizes_of_spin_moments_μB": {"Co": 2.2, "Rh": {"from": 0.0, "to": 0.16}}}, "without_it_on_the_same_k_points": {"sizes_of_spin_moments_μB": {"Co": 2.2, "Rh": {"from": 0.0, "to": 0.17}}}, "list_of_orders": [{"order": "the ground state's order (spins opposed in half of the Co–Co pairs at 3.81 Å and none at 15.13 Å)", "energy_meV_per_magnetic_atom": -8.3}, {"order": "parallel spins", "energy_meV_per_magnetic_atom": 0}, {"order": "spins opposed in half of the Co–Co pairs at 3.81 Å and all at 15.13 Å", "energy_meV_per_magnetic_atom": 11.4}, {"order": "spins opposed in none of the Co–Co pairs at 3.81 Å and all at 15.13 Å", "energy_meV_per_magnetic_atom": 13.4}, {"order": "spins opposed in all of the Co–Co pairs at 3.81 Å and none at 15.13 Å", "energy_meV_per_magnetic_atom": 77}]}, "structure": {"cell": {"a": 3.801, "c": 15.146}, "sites": [["Co", "1a", 0, 0, 0], ["Rh", "1c", 0.5, 0.5, 0], ["Rh", "1d", 0.5, 0.5, 0.5], ["Rh", "2h", 0.5, 0.5, 0.2488], ["Rh", "4i", 0, 0.5, 0.1225], ["Rh", "4i", 0, 0.5, 0.3738], ["Ir", "1b", 0, 0, 0.5], ["Ir", "2g", 0, 0, 0.2471]], "relaxed_in": "r²SCAN", "starting_structure": "a calculated one from the Alexandria database"}, "ground_state": {"method": "r²SCAN", "program": "dft", "energy_above_hull_meV_per_atom": 19}, "notes_on_the_results": {"notes": ["By their coarse meshes of k-points, the list's energies can be several meV off.", "Spins are opposed in half of the Co–Co pairs at 3.80 Å and in all at 5.38 Å. The spins form alternating (100) layers, 3.8 Å apart.", "This is the lowest state found from eight collinear starts. The list's distances and energies, per Co, are from rougher runs with fewer k-points, on the structure relaxed from parallel spins. With the two compared states relaxed and with the full k-points, this state lies 9.4 meV per Co below parallel spins. The list leaves out further states, from +78 up."]}}